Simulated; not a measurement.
{"formula": "K2SCl4", "space_group": "I4/mmm", "property": "band gap", "method": {"name": "HSE06, without phonons or spin–orbit coupling, but for the values that name the coupling", "program": "dft", "known_error": "In our tests on 150 semiconductors to which it gave 1 to 4 eV, HSE06 missed the measured gap by 0.3 eV on average, and was up to about 1 eV too narrow in ionic ones."}, "notes": ["HSE06's band edges were sought on its k-mesh, at points where the ground state's bands lie at or near their edges, and where its own levels pointed to a narrower gap. So a place that symmetry doesn't fix is usually taken from those bands, and is only rough.", "Coordinates of k are in the reciprocal axes of the conventional cell."], "structure": {"cell": {"a": 6.959, "c": 8.132}, "sites": [["K", "4d", 0, 0.5, 0.25], ["S", "2a", 0, 0, 0], ["Cl", "8h", 0.2401, 0.2401, 0]], "relaxed_in": "r²SCAN+rVV10", "starting_structure": "a calculated one from the Alexandria database"}, "values": {"band_gap_eV": 3.43, "gap_type": "indirect", "valence_top_at": "zone-boundary point k = (0.5, 0.5, 0.5)", "conduction_bottom_at": "near k = (0.51, 0, 0)", "least_direct_gap_eV": 3.51, "least_direct_gap_at": "near k = (0.51, 0, 0)", "band_gap_with_spin_orbit_eV": 3.43}, "ground_state": {"method": "r²SCAN+rVV10", "program": "dft", "energy_above_hull_meV_per_atom": 61, "band_gap_eV": 2.43, "magnetic_order": "none"}, "notes_on_the_results": {"notes": ["Spin–orbit coupling doesn't change the gap in r²SCAN on this structure, and so is taken not to change HSE06's."]}, "run_times": {"this_property": ["HSE06 single point with band energies (7 atoms, 75 k-points, bands at 5 k-points): 14 s on 16 vCPUs (Intel Xeon).", "r²SCAN single point, 2 runs (7 atoms): 6 s (75 k-points) and 8 s (192 k-points) on 4 vCPUs (Intel Xeon).", "r²SCAN single point with band energies, 2 runs (7 atoms, 75 k-points): 8 s (bands at 27 k-points) and 14 s (bands at 61 k-points) on 4 vCPUs (Intel Xeon).", "r²SCAN+SOC single point with band energies (7 atoms, 75 k-points, with a search for the band edges over many further k-points): 6 s on 16 vCPUs (Intel Xeon).", "Together these used 7.7 vCPU-minutes.", "Of these, the runs added for a study of the band edges with spin–orbit coupling (methods run: r²SCAN, r²SCAN+SOC) used 4.0 vCPU-minutes.", "A calculation may also rest on runs that weren't added for it."]}}